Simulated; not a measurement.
{"material": "amorphous SiO₂/largely crystalline HfO₂ with an oxide layer of 50% Sr and 50% Zr, at 10.9×10¹⁴ cations/cm²", "family": "thinner and thicker dipole layers between amorphous silica and largely crystalline hafnia", "design": {"dopant": "Zr", "codopant": "Sr", "share": 50, "cations": 12}, "added_cations_1e14_per_cm2": {"Sr": 5.44, "Zr": 5.44}, "method": "Learned potentials made this structure. NEP89 quenched the two films, and PET-MAD relaxed them, and then, with every mass set to 25 u, melted the middle of the stack at 5000 K, held it at 3200 K for 4.5 ps, cooled it to 1400 K in 9 ps and then to 100 K, and relaxed it. r²SCAN at 500 eV (PAW, Γ point, dipole correction) then relaxed it for up to 12 steps, towards 0.12 eV/Å. Atoms tagged 0 stayed where the potentials put them, and those tagged 2 moved as one body. The undoped stacks' and crystalline oxides' values were calculated beforehand in the DFT code, with the same PAW files. A threshold shift is the vacuum step of a blank, which is the same stack with a layer of HfO₂, less this stack's. The blank's layer has as many cations as this one. What HSE06 adds to the blank is taken from a blank with eight. No cell was tested for whether bonds still join the silica to the hafnia.", "check_against_measurements": "At this dose the method failed its check. With La, Al and Y, mean shifts from the blank were 0.37 V off, where predicting no shift gives 0.29, though the three came out in the measured order. From the stack with no layer, which wasn't the check's zero, they were 0.20 V off. The measured values were interpolated or scaled from other doses, and the other elements and quantities are unchecked at this one. Measured with Sr alone, in other stacks: the most negative of five caps of unknown dose (Kirsch et al., Applied Physics Letters, 2008), whose shifts were 0.25 to 0.6 V in size (Sivasubramani et al., VLSI Symposium 2007). No measured shift was compared for Zr.", "limits": "There is no silicon channel, gate metal or fixed charge, and the layer was put at the interface by hand. The potentials have no explicit long-range electrostatics. PET-MAD's energies favour large dipoles more than r²SCAN's do, so it probably exaggerates differences between layers. The slab's free faces can set its gap. The melt's height is fixed by an assumed volume for each oxide, which the added thickness mostly repeats.", "note": "This is one small glass. Its step scatters from glass to glass by 0.6 to 1.2 V, depending on the layer, so only the mean of many is a prediction. A state's shares are as the DFT code divides it among the atoms, and another division would give other shares.", "zero_of_the_shifts": "The blank only adds HfO₂ to HfO₂, which should shift nothing, yet its vacuum step lies 0.41 ± 0.05 V from that of the stack with no layer, for an unknown cause. So the zero of these shifts is unsure by about that much, and those from the blank were mostly more negative than the measured ones.", "threshold_shift_of_all_cells_V": {"mean": -0.906, "standard_error": 0.074, "cells": 127, "mean_from_the_stack_with_no_layer": -0.501}, "r2SCAN": {"vacuum_step_hafnia_less_silica_eV": -1.95, "slab_gap_eV": 2.946, "highest_filled_state_shares": {"Si": 0.04, "O": 0.93, "Hf": 0.0, "Zr": 0.0, "Sr": 0.03}, "lowest_empty_state_shares": {"Si": 0.0, "O": 0.4, "Hf": 0.6, "Zr": 0.0, "Sr": 0.0}, "threshold_shift_V": 0.23, "largest_force_left_eV_per_angstrom": 0.113, "dopants": {"Sr": {"effective_coordination_number": 5.59, "oxygen_bond_angstrom": 2.585, "share_of_its_oxygens_on_Si": 0.53, "share_of_its_oxygens_on_Hf": 0.31}, "Zr": {"effective_coordination_number": 4.9, "oxygen_bond_angstrom": 2.061, "share_of_its_oxygens_on_Si": 0.5, "share_of_its_oxygens_on_Hf": 0.25}}, "Si_O_Si_bridges": 39, "oxygens_on_one_Si": 18, "O_O_bonds": 0}, "structure_from_the_learned_potentials": {"cell_angstrom": [10.5, 10.5, 31.0], "elements": "Si O O Si Si O O O O Si O O O Si O Si O Si O O O O Si O Si Si Si Si O O Si O O O Si Si Si Si O O O O Si O O O Si O O O O O O O O Si O O O O O O O O O Si O Si O Si O Si O O O Hf O O Hf O Hf Hf Hf O O Hf Hf O Hf O O O Hf O Hf O O O O O Hf Hf O O Hf O Hf O O O O O O Hf Hf O O Hf O O O O O Hf O Hf O O O Hf O Hf O O O Hf Hf O O Hf O O O O O O Zr O O O O Sr O O O Sr Zr Zr Zr Zr O O O Sr Sr O Sr O Sr Zr O O O O", "tags": "011110101110101011011100011100110011010010000101001111111101111000100001212211212121211222211211112122212211112111122122121122222212211212112121111111111111111111111111111111", "positions_angstrom": [[6.169, 8.598, 8.7], [8.487, 1.715, 12.853], [10.028, 3.254, 9.879], [8.831, 0.493, 11.792], [9.854, 4.973, 13.69], [3.147, 6.063, 6.941], [2.413, 8.147, 14.05], [7.966, 6.501, 6.197], [5.552, 7.896, 10.072], [7.753, 6.369, 12.05], [0.65, 5.853, 14.066], [3.481, 0.656, 8.36], [9.567, 3.863, 14.87], [1.668, 5.991, 7.631], [4.436, 6.032, 11.86], [1.436, 3.488, 6.332], [2.378, 10.203, 12.701], [1.201, 0.799, 12.573], [7.749, 8.847, 8.891], [0.91, 1.38, 14.049], [5.205, 1.176, 10.335], [1.804, 7.802, 11.473], [9.06, 3.06, 6.677], [9.16, 4.525, 7.322], [2.323, 1.757, 8.548], [0.114, 4.371, 10.915], [4.431, 4.758, 12.874], [0.903, 7.222, 10.264], [2.502, 4.258, 5.318], [5.231, 5.897, 5.541], [8.881, 7.915, 9.585], [9.98, 4.048, 12.363], [0.892, 1.212, 9.07], [1.892, 6.64, 9.11], [5.235, 7.455, 11.604], [7.312, 5.428, 17.375], [6.396, 6.218, 6.684], [2.684, 8.623, 12.522], [6.425, 4.864, 7.622], [9.197, 1.808, 7.711], [8.705, 6.134, 13.412], [5.918, 7.503, 7.54], [6.14, 3.351, 7.045], [2.119, 2.193, 6.996], [5.834, 2.175, 8.114], [2.969, 2.899, 9.482], [3.899, 4.96, 5.968], [4.252, 8.599, 12.198], [10.445, 3.09, 5.737], [4.702, 3.563, 6.296], [6.764, 4.237, 16.419], [10.382, 0.044, 12.028], [10.445, 5.963, 10.666], [1.724, 4.392, 11.114], [7.33, 5.047, 11.323], [2.703, 3.135, 11.043], [4.025, 3.498, 11.888], [8.828, 0.969, 10.213], [7.493, 2.953, 6.162], [5.773, 4.163, 13.572], [8.404, 7.468, 11.038], [10.424, 8.456, 9.818], [0.918, 9.64, 16.402], [9.209, 6.753, 8.528], [0.376, 6.528, 6.71], [5.028, 0.92, 8.779], [7.641, 9.99, 12.185], [9.854, 1.72, 9.193], [5.696, 10.062, 8.279], [9.309, 6.097, 7.08], [1.32, 4.409, 7.691], [0.427, 0.292, 17.431], [7.366, 10.153, 23.864], [0.696, 8.595, 19.884], [2.112, 2.418, 25.629], [5.616, 3.789, 24.154], [7.411, 8.69, 20.044], [2.098, 8.788, 22.028], [3.868, 6.373, 25.257], [2.117, 6.244, 21.746], [2.116, 3.788, 24.156], [5.635, 9.89, 20.103], [9.115, 9.039, 24.157], [3.705, 3.311, 20.241], [5.619, 5.227, 25.68], [7.318, 2.151, 21.551], [0.427, 7.394, 21.456], [7.364, 7.627, 23.672], [0.368, 6.374, 25.257], [0.363, 7.626, 23.672], [9.116, 7.669, 25.63], [7.339, 0.754, 19.855], [2.14, 10.107, 20.375], [5.618, 10.478, 25.68], [2.06, 4.631, 20.32], [7.383, 1.767, 15.46], [8.971, 6.28, 21.352], [9.169, 3.553, 22.01], [2.113, 7.668, 25.632], [2.227, 1.008, 21.841], [2.115, 9.038, 24.158], [7.368, 6.374, 25.256], [3.861, 7.626, 23.673], [3.718, 5.846, 19.883], [0.366, 1.125, 25.254], [0.366, 10.152, 23.866], [0.322, 2.097, 21.628], [5.595, 3.473, 21.963], [1.921, 3.551, 22.037], [0.481, 5.881, 19.824], [0.362, 2.376, 23.67], [7.435, 3.635, 20.105], [0.247, 3.321, 19.954], [9.24, 4.664, 20.202], [7.339, 7.468, 21.604], [9.116, 10.477, 25.68], [3.859, 2.376, 23.671], [5.436, 4.537, 19.962], [0.368, 4.903, 23.867], [2.117, 10.476, 25.681], [5.788, 6.198, 21.349], [5.613, 2.419, 25.626], [5.579, 8.719, 21.943], [3.905, 7.265, 21.502], [2.119, 5.226, 25.682], [3.866, 1.125, 25.255], [9.113, 2.419, 25.626], [3.866, 4.902, 23.867], [5.614, 7.668, 25.628], [9.116, 3.79, 24.154], [4.093, 2.124, 16.271], [7.367, 1.125, 25.253], [3.865, 10.152, 23.867], [0.355, 0.547, 20.365], [10.345, 1.697, 16.684], [5.615, 9.04, 24.156], [4.004, 1.965, 21.667], [7.362, 2.378, 23.67], [8.978, 1.015, 21.781], [9.065, 10.082, 20.246], [9.117, 5.228, 25.68], [9.217, 8.763, 21.947], [7.367, 4.905, 23.864], [5.682, 0.87, 21.718], [8.844, 10.263, 14.805], [3.435, 4.947, 14.136], [5.693, 2.902, 15.172], [1.844, 1.908, 11.629], [6.221, 5.798, 18.533], [2.352, 3.878, 18.254], [6.497, 7.298, 12.608], [7.676, 2.157, 17.909], [5.403, 1.342, 13.876], [3.938, 0.739, 19.832], [5.414, 3.001, 18.527], [3.164, 0.048, 15.153], [5.731, 8.031, 16.719], [6.932, 0.041, 14.044], [3.552, 2.302, 18.248], [9.496, 1.714, 14.765], [1.86, 0.661, 18.247], [5.868, 9.25, 15.182], [3.762, 8.657, 20.041], [6.526, 2.811, 11.358], [9.761, 8.044, 15.436], [9.57, 10.348, 18.261], [2.301, 7.441, 18.286], [5.554, 9.382, 18.11], [0.324, 4.195, 17.041], [2.409, 6.418, 15.029], [8.705, 4.877, 18.121], [3.924, 7.256, 16.375], [1.164, 6.414, 16.542], [7.497, 6.873, 16.588]]}, "structure_after_r2SCAN": {"cell_angstrom": [10.5, 10.5, 31.0], "elements": "Si O O Si Si O O O O Si O O O Si O Si O Si O O O O Si O Si Si Si Si O O Si O O O Si Si Si Si O O O O Si O O O Si O O O O O O O O Si O O O O O O O O O Si O Si O Si O Si O O O Hf O O Hf O Hf Hf Hf O O Hf Hf O Hf O O O Hf O Hf O O O O O Hf Hf O O Hf O Hf O O O O O O Hf Hf O O Hf O O O O O Hf O Hf O O O Hf O Hf O O O Hf Hf O O Hf O O O O O O Zr O O O O Sr O O O Sr Zr Zr Zr Zr O O O Sr Sr O Sr O Sr Zr O O O O", "tags": "011110101110101011011100011100110011010010000101001111111101111000100001212211212121211222211211112122212211112111122122121122222212211212112121111111111111111111111111111111", "positions_angstrom": [[6.169, 8.598, 8.7], [8.502, 1.72, 12.804], [10.011, 3.253, 9.866], [8.825, 0.468, 11.778], [9.878, 4.949, 13.67], [3.147, 6.063, 6.941], [2.244, 8.202, 14.042], [7.966, 6.501, 6.197], [5.54, 7.922, 10.08], [7.818, 6.359, 12.012], [0.73, 5.696, 14.132], [3.481, 0.656, 8.36], [9.483, 3.871, 14.84], [1.668, 5.991, 7.631], [4.483, 5.944, 11.715], [1.436, 3.488, 6.332], [2.424, 10.205, 12.592], [1.207, 0.773, 12.523], [7.749, 8.847, 8.891], [0.945, 1.335, 14.014], [5.196, 1.166, 10.335], [1.8, 7.774, 11.468], [9.06, 3.06, 6.677], [9.16, 4.525, 7.322], [2.323, 1.757, 8.548], [0.1, 4.37, 10.899], [4.453, 4.744, 12.813], [0.895, 7.218, 10.251], [2.502, 4.258, 5.318], [5.231, 5.897, 5.541], [8.888, 7.925, 9.572], [10.016, 4.01, 12.36], [0.892, 1.212, 9.07], [1.892, 6.64, 9.11], [5.248, 7.399, 11.586], [7.316, 5.589, 17.216], [6.396, 6.218, 6.684], [2.661, 8.604, 12.518], [6.425, 4.864, 7.622], [9.197, 1.808, 7.711], [8.803, 6.165, 13.363], [5.918, 7.503, 7.54], [6.14, 3.351, 7.045], [2.119, 2.193, 6.996], [5.834, 2.175, 8.114], [2.979, 2.907, 9.467], [3.899, 4.96, 5.968], [4.242, 8.46, 12.303], [10.445, 3.09, 5.737], [4.702, 3.563, 6.296], [6.777, 4.366, 16.301], [10.375, 0.003, 12.026], [10.433, 5.966, 10.669], [1.714, 4.399, 11.078], [7.493, 5.024, 11.261], [2.673, 3.13, 11.023], [3.97, 3.445, 11.921], [8.838, 0.944, 10.202], [7.493, 2.953, 6.162], [5.826, 4.145, 13.447], [8.423, 7.517, 11.04], [10.432, 8.462, 9.801], [0.946, 9.727, 16.475], [9.209, 6.753, 8.528], [0.376, 6.528, 6.71], [5.028, 0.92, 8.779], [7.632, 9.983, 12.205], [9.854, 1.72, 9.193], [5.696, 10.062, 8.279], [9.309, 6.097, 7.08], [1.32, 4.409, 7.691], [0.425, 0.456, 17.404], [7.314, 10.428, 23.769], [0.642, 8.872, 19.813], [2.06, 2.693, 25.534], [5.564, 4.064, 24.059], [7.376, 8.954, 19.962], [2.034, 9.062, 21.95], [3.816, 6.648, 25.162], [2.084, 6.522, 21.63], [2.064, 4.063, 24.061], [5.593, 10.142, 20.02], [9.063, 9.315, 24.062], [3.667, 3.593, 20.136], [5.567, 5.503, 25.585], [7.263, 2.43, 21.453], [0.378, 7.662, 21.361], [7.312, 7.903, 23.577], [0.316, 6.65, 25.162], [0.311, 7.902, 23.577], [9.064, 7.944, 25.535], [7.278, 1.023, 19.772], [2.098, 10.395, 20.317], [5.566, 10.753, 25.584], [2.027, 4.914, 20.198], [7.385, 1.822, 15.416], [8.915, 6.553, 21.232], [9.128, 3.839, 21.91], [2.061, 7.943, 25.537], [2.198, 1.308, 21.756], [2.063, 9.314, 24.063], [7.316, 6.649, 25.161], [3.809, 7.902, 23.578], [3.678, 6.13, 19.753], [0.314, 1.4, 25.159], [0.314, 10.427, 23.771], [0.282, 2.386, 21.535], [5.542, 3.757, 21.861], [1.874, 3.849, 21.932], [0.431, 6.154, 19.741], [0.31, 2.651, 23.575], [7.384, 3.925, 20.012], [0.204, 3.582, 19.842], [9.207, 4.927, 20.097], [7.298, 7.732, 21.517], [9.064, 10.753, 25.585], [3.807, 2.651, 23.576], [5.389, 4.807, 19.809], [0.316, 5.179, 23.772], [2.065, 10.752, 25.586], [5.759, 6.477, 21.19], [5.561, 2.694, 25.53], [5.535, 8.983, 21.855], [3.867, 7.53, 21.392], [2.067, 5.501, 25.586], [3.814, 1.4, 25.16], [9.061, 2.694, 25.531], [3.814, 5.178, 23.772], [5.562, 7.944, 25.533], [9.064, 4.065, 24.059], [4.087, 2.245, 16.213], [7.315, 1.401, 25.158], [3.813, 10.427, 23.772], [0.306, 0.807, 20.334], [10.404, 1.828, 16.59], [5.563, 9.315, 24.061], [3.978, 2.252, 21.573], [7.309, 2.654, 23.574], [8.92, 1.306, 21.696], [9.008, 10.354, 20.19], [9.065, 5.503, 25.585], [9.166, 9.032, 21.87], [7.315, 5.18, 23.769], [5.644, 1.145, 21.659], [8.864, 10.322, 14.801], [3.55, 5.035, 14.127], [5.706, 2.966, 15.094], [1.78, 1.911, 11.574], [6.168, 6.04, 18.311], [2.329, 4.089, 18.128], [6.509, 7.202, 12.58], [7.696, 2.376, 17.818], [5.376, 1.355, 13.881], [3.925, 1.009, 19.764], [5.39, 3.25, 18.429], [3.163, 0.167, 15.097], [5.743, 8.113, 16.744], [6.934, 0.083, 14.048], [3.532, 2.522, 18.164], [9.51, 1.755, 14.699], [1.836, 0.853, 18.237], [5.901, 9.296, 15.188], [3.704, 8.933, 19.972], [6.561, 2.825, 11.251], [9.807, 8.121, 15.326], [9.536, 10.61, 18.224], [2.2, 7.831, 18.15], [5.515, 9.548, 18.063], [0.308, 4.36, 16.916], [2.462, 6.485, 15.031], [8.68, 5.058, 18.014], [3.916, 7.412, 16.317], [1.172, 6.586, 16.496], [7.562, 7.018, 16.439]]}, "run_times": ["melt and quench of 2 cells with the learned potential PET-MAD, 64 runs (174 atoms): 2,868 to 5,263 s each on 4 vCPUs (AMD EPYC, Intel Xeon).", "r²SCAN relaxation, 127 runs (174 atoms): 126 to 1,047 s each on 16 vCPUs (AMD EPYC, Intel Xeon).", "HSE06 single point, 4 runs (174 atoms): 421 to 773 s each on 16 vCPUs (AMD EPYC)."]}